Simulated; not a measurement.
{"formula": "TaS3", "space_group": "P2_1/m", "property": "electronic permittivity and Born charges", "method": {"name": "HSE06 perturbation theory, with the ions held, on the structure from r²SCAN+rVV10", "program": "dft", "known_error": "In our tests of HSE06 on 19 crystals without moments, the electronic permittivity was typically 2% from the measured one, and at worst 35% too low."}, "notes": ["The structure's stability wasn't tested in HSE06.", "The values leave out spin–orbit coupling.", "The remaining notes are on the crystal's structure and ground state.", "A crystal with this formula and space group has been made, but this one began from another, predicted structure, and needn't have the same arrangement of atoms."], "caution": "Some of these results are doubtful; see the notes after them.", "structure": {"cell": {"a": 9.404, "b": 3.386, "c": 9.869, "beta": 107.43}, "sites": [["Ta", "2e", 0.0529, 0.25, 0.3294], ["Ta", "2e", 0.37, 0.25, 0.8078], ["S", "2e", 0.1157, 0.25, 0.6028], ["S", "2e", 0.4307, 0.25, 0.0896], ["S", "2e", 0.5901, 0.25, 0.3679], ["S", "2e", 0.7387, 0.25, 0.6007], ["S", "2e", 0.7983, 0.25, 0.1297], ["S", "2e", 0.9188, 0.25, 0.8396]], "relaxed_in": "r²SCAN+rVV10", "starting_structure": "a guess, made by putting other elements into another crystal's structure, and relaxing or resizing it with learned potentials"}, "values": {"electronic_permittivity": null, "refractive_index": null, "principal_refractive_indices": null, "birefringence": null, "reflectance_below_the_gap": null, "electronic_polarisability_Å3_per_formula_unit": null, "electronic_permittivity_tensor": null, "born_charges_e": null}, "ground_state": {"method": "r²SCAN+rVV10", "program": "dft", "energy_above_hull_meV_per_atom": 8, "magnetic_order": "none"}, "notes_on_the_results": {"notes": ["The numbers that follow are only as calculated, and are too unsure to count as results. The response to a field didn't converge with the k-points of our usual mesh, and no finer one was run.", "Electronic permittivity ε∞, with the ions held: 11.47 along b, and from 6.60 to 14.67 in the plane of a and c, with a mean of 10.91. Well below the gap and above the vibrations, the mean gives a refractive index of 3.304, and the birefringence is 1.261. Light that passes straight through the layers has indices of 3.386 and 3.782, which differ by 0.396.", "Born charges in e, as means over directions, with their range over an element's sites: Ta +3.04 to +3.82, S −1.91 to +1.11.", "Where the gap without exact exchange is narrow or closed, as it is here, HSE06's electronic permittivity can be far off.", "The remaining notes are on the crystal's structure and ground state.", "The crystal lies 8 meV per atom above another structure of this formula, a measured one (COD 4514335) in space group P2_1/m too but with its atoms arranged differently.", "In r²SCAN+rVV10, a gap as narrow as this crystal's is often half the real one, or less."]}, "run_times": {"this_property": ["HSE06 single point (16 atoms, 36 k-points): 18 s on 16 vCPUs (AMD EPYC).", "HSE06 DFPT permittivity and Born charges with their ground state (16 atoms, 36 k-points): 27 min on 32 vCPUs (Intel Xeon).", "Together these used 15 vCPU-hours."]}}